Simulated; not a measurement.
{"formula": "NbMo7", "space_group": "P4/mmm", "property": "plasma frequency and Fermi velocity", "method": {"name": "r²SCAN", "program": "The DFT code and BoltzTraP2 26.3.1", "known_error": "In our tests on 28 metals, its plasma frequencies missed the measured ones by 13% in the median and were mostly too high, most of all in the magnets Fe and FeSn, at 1.7 and 2.6 times the measured."}, "notes": ["BoltzTraP2 interpolated the bands from 6930 irreducible k-points. The sums over the Fermi surface are at 300 K, without spin–orbit coupling. The plasma frequency is Drude's, unscreened. All electrons are taken to have one mean free path λ, which isn't calculated. Correlations that make electrons heavier are left out."], "structure": {"cell": {"a": 4.479, "c": 6.34}, "sites": [["Nb", "1a", 0, 0, 0], ["Mo", "1b", 0, 0, 0.5], ["Mo", "1c", 0.5, 0.5, 0], ["Mo", "1d", 0.5, 0.5, 0.5], ["Mo", "4i", 0, 0.5, 0.2526]], "relaxed_in": "r²SCAN", "starting_structure": "a calculated one from the Open Quantum Materials Database"}, "values": {"plasma_frequency_eV": 6.7, "rms_fermi_velocity_1e5_m_per_s": 7.86, "resistivity_times_mean_free_path_1e-16_ohm_m2": 9.39, "lowest_plasma_frequency_eV": 6.69, "highest_plasma_frequency_eV": 6.73, "resistivity_times_mean_free_path_along_best_axis_1e-16_ohm_m2": 9.29, "resistivity_times_mean_free_path_along_worst_axis_1e-16_ohm_m2": 9.44}, "ground_state": {"method": "r²SCAN", "program": "dft", "energy_above_hull_meV_per_atom": 0, "magnetic_order": "none"}, "notes_on_the_results": {"notes": ["The plasma frequency is 6.69 eV in the ab plane and 6.73 along c, with a root mean square of 6.70.", "The resistivity times λ is 9.44 × 10⁻¹⁶ Ω m² in the ab plane and 9.29 along c, with a harmonic mean of 9.39."]}, "run_times": {"this_property": ["r²SCAN single point with band energies, 2 runs (8 atoms, 360 k-points): 7 s (bands at 72 k-points) and 9 s (bands at 168 k-points) on 4 vCPUs (AMD EPYC).", "r²SCAN single point with band energies, 14 runs (8 atoms, 360 k-points): from 9 s (bands at 320 k-points) to 21 s (bands at 1,386 k-points) on 16 vCPUs (AMD EPYC), summing to 3.2 min.", "BoltzTraP2, band interpolation and Boltzmann transport, 5 runs (8 atoms, 9 bands): from 9 s (72 irreducible k-points) to 62 s (2,520 irreducible k-points) on 4 vCPUs (AMD EPYC), summing to 1.9 min.", "BoltzTraP2, band interpolation and Boltzmann transport (8 atoms, 9 bands, 6,930 irreducible k-points): 3.4 min on 32 vCPUs (Intel Xeon).", "Together these used 2.8 vCPU-hours."]}}